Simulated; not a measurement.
{"formula": "Sc2Pd9Cu", "space_group": "P4/mmm", "property": "orbital make-up of the electronic states", "method": {"name": "r²SCAN, with Löwdin's projections of the states", "program": "our DFT code", "known_error": "In our tests on 61 crystals, our DFT code and VASP agreed within 0.05 eV on a centre and 1 point on a share nine times in ten, but another choice of orbitals often changes a share by 10 to 60% of itself, and typically moves a centre by 0.1 eV, or by 0.3 for an early metal's d and 0.7 for a metal's p."}, "notes": ["Our DFT code projects the states on free atoms' orbitals, made orthogonal by Löwdin's method, and our own script averages over energy, so counts and shares are approximate.", "A shell's centre is the mean energy of the middle 80% of its filled states, over all its element's atoms, and its marks are the means around their 10% and 90% points. Its count includes its share of the bonds, so a formally empty shell has one too.", "Energies are from the Fermi level, and states are counted down to −12 eV, or −17 for Sc 3d. A shell may have gaps between its marks, so its centre is a mean and needn't be a level. Weight in a distant band can pull a mark far out, and the centre too.", "Densities of states are of both spins, and are converged to about 5%, except beside narrow peaks and in dips. Those at the Fermi level are averaged over about 0.1 eV, so beside a steep edge they take in its tail.", "The rest of the states lies in shells that aren't named, such as most elements' outer s, or in no orbital, as between the atoms. Most metals' empty p shells aren't projected on, so their neighbours' counts and shares take in part of that weight.", "The d shell of Sc is wide enough to take in part of the neighbours' states, so its weight in the filled states and at the Fermi level can be too high."], "structure": {"cell": {"a": 3.936, "c": 11.776}, "sites": [["Sc", "2g", 0, 0, 0.3279], ["Pd", "1c", 0.5, 0.5, 0], ["Pd", "2e", 0, 0.5, 0.5], ["Pd", "2h", 0.5, 0.5, 0.3309], ["Pd", "4i", 0, 0.5, 0.1604], ["Cu", "1a", 0, 0, 0]], "relaxed_in": "r²SCAN", "starting_structure": "a calculated one from the Alexandria database"}, "values": {"filled_shells": {"Sc 3d": {"electrons_per_atom": 1.7, "centre_eV": -2.7, "lower_mark_eV": -4.6, "upper_mark_eV": -0.6}, "Pd 4d": {"electrons_per_atom": 9.3, "centre_eV": -2.72, "lower_mark_eV": -4.5, "upper_mark_eV": -0.8}, "Cu 3d": {"electrons_per_atom": 9.8, "centre_eV": -2.09, "lower_mark_eV": -3.7, "upper_mark_eV": -1.0}}, "states_at_the_fermi_level_per_eV_per_atom": 0.96, "mean_states_per_eV_per_atom_in_ranges_from_the_fermi_level": {"−1.5 to 0 eV": 1.3, "−0.3 to 0 eV": 1.01, "0 to 0.3 eV": 0.6, "0 to 1.5 eV": 0.26}, "shares_at_the_fermi_level_percent": {"Pd 4d": 67, "Sc 3d": 10, "Cu 3d": 4, "the rest": 19}, "states_at_the_fermi_level_per_eV_per_atom_of_its_element": {"Sc 3d": 0.57, "Pd 4d": 0.86, "Cu 3d": 0.43}}, "ground_state": {"method": "r²SCAN", "program": "our DFT code", "energy_above_hull_meV_per_atom": 26, "magnetic_order": "none"}, "notes_on_the_results": {"notes": ["Within 1.5 eV of the Fermi level the density of states, per eV and atom and averaged over about 0.1 eV, is highest (2.15) at the lower end of that range. Within 1.5 eV of the Fermi level it is lowest (0.076) at +1.35 eV."]}, "run_times": {"this_property": ["Our DFT code, r²SCAN single point with density of states (12 atoms, 243 k-points, 1,734-point k-mesh for the density of states): 15 s on 16 vCPUs (AMD EPYC)."]}}